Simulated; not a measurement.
{"formula": "NaBr", "space_group": "Fm-3m", "property": "spin–orbit splittings at the band edges", "method": {"name": "r²SCAN with spin–orbit coupling", "program": "dft", "known_error": "In our tests on 11 semiconductors with no atom heavier than tellurium, r²SCAN's split-off energies were typically 5% under the measured ones (in Carrier and Wei, arXiv:cond-mat/0403409), while its gaps are usually too narrow, and its spin splittings have had only one test against measurement (Sakano et al., arXiv:1205.3005)."}, "notes": ["The bands, and so the gap, were made self-consistent with spin–orbit coupling, with no atom moved.", "The crystal has an inversion, which with time reversal keeps every level twofold, so no band's spins are split.", "The remaining notes are on the crystal's structure and ground state.", "The gap of a halide in r²SCAN+rVV10 is typically 25 to 35% too narrow, by our tests."], "structure": {"cell": {"a": 5.897}, "sites": [["Na", "4a", 0, 0, 0], ["Br", "4b", 0.5, 0.5, 0.5]], "relaxed_in": "r²SCAN+rVV10", "starting_structure": "a measured one from the Crystallography Open Database"}, "values": {"r²SCAN_gap_without_the_coupling_eV": 5.07, "r²SCAN_gap_with_the_coupling_eV": 4.9, "valence_top_at": "Γ", "conduction_bottom_at": "Γ", "valence_split_off_energy_eV": 0.52, "valence_spin_splitting_meV": 0, "valence_spin_splitting_coefficient_α_eV_Å": 0, "conduction_spin_splitting_meV": 0, "conduction_spin_splitting_coefficient_α_eV_Å": 0}, "measured": ["The measured band gap is 7.1 eV, at an unstated temperature, taken here to be of the form with space group Fm-3m (quoted by Aguado et al., arXiv:cond-mat/9809176, 1998).", "A measured gap includes the effects of vibrations and of spin–orbit coupling, which usually narrow it, and an optical one is lower again by the exciton's binding. Where the gap is indirect, a value that isn't said to be direct or indirect may be the lowest direct gap.", "Measured: band gap 7.7 eV (single crystal).", "Measured: band gap 7.5 eV (NaCl structure)."], "ground_state": {"method": "r²SCAN+rVV10", "program": "dft", "energy_above_hull_meV_per_atom": 0, "magnetic_order": "none"}, "notes_on_the_results": {"notes": ["Without the coupling, the valence edge at Γ is a threefold level. With it, the edge there is fourfold, counting spins, and a twofold level lies 517 meV lower, which is the split-off energy.", "Without the coupling, the conduction edge isn't a threefold level that lies clear of the other bands, so it gets no split-off energy."]}, "run_times": {"this_property": ["r²SCAN single point, 2 runs (2 atoms): 4 s (6×6×6 k-mesh) and 5 s (9×9×9 k-mesh) on 4 vCPUs (AMD EPYC).", "r²SCAN single point with band energies, 2 runs (2 atoms, 6×6×6 k-mesh): 3 s (bands at 45 k-points) and 4 s (bands at 2 k-points) on 4 vCPUs (AMD EPYC).", "r²SCAN+SOC single point with band energies (2 atoms, 6×6×6 k-mesh, with a search for the band edges over many further k-points): 5 s on 4 vCPUs (AMD EPYC).", "Together these used 84 vCPU-seconds."]}}